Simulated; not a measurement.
{"formula": "NiPd3S4", "space_group": "P4_2/m", "property": "electronic permittivity and Born charges", "method": {"name": "HSE06 perturbation theory, with the ions held, on the structure from r²SCAN", "program": "dft", "known_error": "In our tests of HSE06 on 19 crystals without moments, the electronic permittivity was typically 2% from the measured one, and at worst 35% too low."}, "notes": ["The indices and the reflectance, at normal incidence, hold well below the gap and above the vibrations, and the polarisability is by Clausius and Mossotti's relation. A single permittivity is a mean over directions, and the single index and the reflectance follow from the mean electronic permittivity. The principal indices are listed lowest first, and the birefringence is their spread.", "Tensors have x along a and y in the plane of a and b, and a Born tensor is that of the atom at its site's listed position, with a row for each direction of the field. An element's sites are numbered in the structure's order.", "The structure's stability wasn't tested in HSE06."], "caution": "Some of these results are doubtful; see the notes after them.", "structure": {"cell": {"a": 6.399, "c": 6.544}, "sites": [["Ni", "2c", 0, 0.5, 0], ["Pd", "2e", 0, 0, 0.25], ["Pd", "4j", 0.4586, 0.2584, 0], ["S", "8k", 0.1802, 0.3202, 0.2237]], "relaxed_in": "r²SCAN", "starting_structure": "a calculated one, made by putting other elements into a structure from the Materials Project or the Crystallography Open Database and relaxing it with the learned potential PET-OMat"}, "values": {"electronic_permittivity": 12.7, "refractive_index": 3.56, "principal_refractive_indices": [3.54, 3.54, 3.591], "birefringence": 0.051, "reflectance_below_the_gap": 0.315, "electronic_polarisability_Å3_per_formula_unit": 25.4, "electronic_permittivity_tensor": [[12.5, 0, 0], [0, 12.5, 0], [0, 0, 12.9]], "born_charges_e": [{"site": "Ni", "mean": -0.08, "tensor": [[0.11, -1.13, 0], [-0.7, -0.39, 0], [0, 0, 0.04]]}, {"site": "Pd1", "mean": -0.03, "tensor": [[0.56, 0.13, 0], [-0.13, 0.56, 0], [0, 0, -1.22]]}, {"site": "Pd2", "mean": -0.12, "tensor": [[0.15, -0.23, 0], [-0.32, -0.93, 0], [0, 0, 0.43]]}, {"site": "S", "mean": 0.09, "tensor": [[0.29, -0.23, 0.11], [-0.22, -0.11, -0.21], [-0.07, -0.44, 0.08]]}]}, "ground_state": {"method": "r²SCAN", "program": "dft", "energy_above_hull_meV_per_atom": 0, "magnetic_order": "none"}, "notes_on_the_results": {"notes": ["Where the gap without exact exchange is narrow or closed, as it is here, HSE06's electronic permittivity can be far off.", "The remaining notes are on the crystal's structure and ground state.", "In r²SCAN, a gap as narrow as this crystal's is often half the real one, or less."]}, "run_times": {"this_property": ["HSE06 single point (16 atoms, 36 k-points): 22 s on 16 vCPUs (Intel Xeon).", "HSE06 DFPT permittivity and Born charges with their ground state (16 atoms, 36 k-points, further k-points of its own for the field's response): 2.3 min on 32 vCPUs (Intel Xeon).", "Together these used 78 vCPU-minutes."]}}